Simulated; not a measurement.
{"formula": "MgCN2", "space_group": "R-3m", "property": "point defect", "of": {"defect": "interstitial Mg"}, "method": {"name": "HSE06 supercell at one k-point, with the atoms held where r²SCAN left them after a search in PBEsol, and corrected for its size", "program": "VASP 6.6.1, with our DFT code for the band gap and the permittivities, and pydefect 0.10.1 for the correction", "known_error": "This sort of defect wasn't checked systematically, but donors' levels deeper than 0.1 eV were 0.3 eV from measured ones on average, and anion vacancies' 0.5 eV."}, "notes": ["Charges from +2 to −4 were calculated, in a supercell of 60 atoms whose images lie 9.5 Å apart. There, at one mean-value k-point, away from Γ, VASP relaxed 14 defect structures with PBEsol, and then, with r²SCAN, the best at each charge that the defect held. A relaxation stops, often at its first step in the second functional, once it is predicted to gain under 4 meV more in the first or 8 meV in the second, and that gain is counted. One that runs out of steps may have up to 50 meV left. The size correction (after Kumagai and Oba) uses a static permittivity of 6.1 to 12.1 by axis.", "Only its likeliest places were calculated, so a lower one may have been missed. Only the nearest neighbours are listed, so longer bonds may be left out.", "The remaining notes are on the crystal's structure and ground state.", "The gap in r²SCAN is typically 20 to 30% too narrow, by our tests."], "caution": "Some of these results are doubtful; see the notes after them.", "values": {"host_band_gap_eV": 5.08, "stable_charges": null, "transition_levels": [{"charges": "+2/+1", "above_valence_band_eV": 2.31, "below_conduction_band_eV": 2.78}]}, "structure": {"cell": {"a": 3.264, "c": 14.125}, "sites": [["Mg", "3a", 0, 0, 0], ["C", "3b", 0, 0, 0.5], ["N", "6c", 0, 0, 0.4134]], "relaxed_in": "r²SCAN", "starting_structure": "a calculated one from the Materials Project"}, "ground_state": {"method": "r²SCAN", "program": "our DFT code", "energy_above_hull_meV_per_atom": 0, "magnetic_order": "none"}, "notes_on_the_results": {"notes": ["VASP then ran HSE06 on seven of the defect's structures and on the perfect cell, with the atoms held. Those are the states that were stable in r²SCAN or might become so, and the hybrid hasn't tested any other charge. The valence-band top is the perfect cell's highest level, moved by r²SCAN's step from its k-point to the true top, and the gap of 5.1 eV is HSE06's by our DFT code.", "The study in r²SCAN has these doubts. The closed shell at a charge of 0 came out unstable beside a stable open one, from whose structure it wasn't started. So a lower form or spin of it may have been missed, and its energy and levels aren't settled. The closed shell at a charge of −2 came out unstable beside a stable open one, from whose structure it wasn't started. So a lower form or spin of it may have been missed, and its energy and levels aren't settled. A charge more negative than 0 would be unusual for this defect, and isn't counted. Its last electrons may be trapped on the host's atoms beside it. Whether a charge more negative than 0 is stable isn't known, since that turns on an energy that this method can't give. The hybrid ran only on its structures, so a level beside a charge of 0, −1 and −2 isn't settled here either.", "As the Fermi level rises through the gap, the defect's charge seems to go from +2 to +1, then −1, then −4. (+2/+1) lies 2.31 eV above the valence-band top and 2.78 eV below the conduction-band bottom. (+1/−1) isn't settled, and came out 3.15 eV above the valence-band top and 1.93 eV below the conduction-band bottom. It takes more than one electron at once (negative U), and there the charge 0 lies 1.28 eV higher. (−1/−4) isn't settled, and came out 3.79 eV above the valence-band top and 1.29 eV below the conduction-band bottom. It takes more than one electron at once (negative U), and there the charge −2 lies 0.25 eV higher and −3 lies 1.62 eV higher.", "Counting from the valence-band top, the study from r²SCAN's energies, in the same gap, has (+2/+1) at 2.15 eV; (+1/−1) at 3.20 eV; (−1/−4) at 3.87 eV. Not all of that study's levels are settled.", "At a charge of +2, it has 4 N at 1.99 to 2.16 Å and 3 C at 2.29 to 2.32 Å. At a charge of +1, with one unpaired electron and 55% of the atoms' spin on one C, it has 6 N at 2.01 to 2.44 Å and 3 C at 2.15 Å. At a charge of −1, with one unpaired electron and 53% of the atoms' spin on one C, it has 5 N at 2.04 to 2.38 Å and 3 C at 2.26 to 2.31 Å, and 2 C atoms have moved 0.7 to 0.8 Å off their sites. At a charge of −4, it has 6 N at 2.15 to 2.41 Å, 3 C at 2.53 Å and 1 Mg at 2.57 Å, and 6 C atoms have moved 0.7 to 0.8 Å off their sites.", "HSE06 often makes so wide a gap too narrow, by a few tenths of an eV or, in the widest, by over 2 eV, so levels may lie further from one edge or both than is given, and one just inside the true gap may be missed.", "The remaining notes are on the crystal's structure and ground state.", "Learned potentials relaxed some other structures of this formula and put them higher, and DFT didn't calculate them, so one may still be lower."]}, "run_times": {"this_property": ["Our DFT code, r²SCAN single point (4 atoms, 196 k-points): 2 s on 4 vCPUs (AMD EPYC).", "Our DFT code, HSE06 single point with band energies (4 atoms, 108 k-points, bands at 3 k-points): 5 s on 16 vCPUs (AMD EPYC).", "Our DFT code, r²SCAN single point with band energies (4 atoms, 392 k-points, bands at 4 k-points): 2 s on 4 vCPUs (AMD EPYC).", "Our DFT code, r²SCAN DFPT Γ-point phonons, permittivity and Born charges with their ground state (4 atoms, 196 k-points, 196-point k-mesh for the density and further k-points of its own for the field's response): 5 s on 4 vCPUs (AMD EPYC).", "pydefect, finite-size charge corrections, 24 runs: 1 to 3 s each on 4 vCPUs (AMD EPYC), summing to 45 s.", "Its runs, timed or not, include those on the perfect crystal, and the semilocal search for the defect's structures."]}}